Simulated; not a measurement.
{"material": "ZrRu₂ on AlGaN₂(10-10)", "family": "contacts to nitride semiconductors", "design": {"semiconductor": "AlGaN2", "face": "(10-10)", "contact": "ZrRu2"}, "name": "ZrRu₂ on AlGaN₂(10-10)", "semiconductor": "AlGaN2", "semiconductor_face": "(10-10)", "contact": "ZrRu2", "contact_structure": "relaxed from COD 1539261", "contact_space_group": "P6_3/mmc", "spin": "none, so any magnetic order is left out", "terminating_element": null, "segregated_element": null, "method": "Periodic cells of alternating semiconductor and contact, each with two interfaces and its own orientation of the contact, which takes the strain. The learned potential PET-MAD chose each cell's endings and arrangement. Our DFT code then relaxed all but the semiconductor's middle in r²SCAN (PAW, 480 eV). A barrier joins r²SCAN's Fermi level to the bulk's HSE06 band edges through the electrostatic potential in that middle, with spin–orbit coupling in the valence edge. It is the named face's, and the interface energy is the mean of that face's and the opposite one's. The interface energy is against the bulk semiconductor and the strained contact, whose strain energy is the learned potential's, at the chemical potentials given, which are in the middle of any range that is left free, and against the pure element for any added atoms. That with no reservoir has each cell at the potentials that favour it least, of those that the two crystals allow with the difference between the two mixed elements held as given. A relaxation has settled once its forces are under 0.12 eV/Å and the next step promises under 0.03 eV, or once they are under 0.35 eV/Å and two steps have gained under 0.03 eV.", "check_against_measurements": {"summary": "This method failed its comparison with measurements on such contacts. Against published electron barriers of 13 contacts on GaN and AlN, it was 1.16 eV off (root mean square), though studies of n-type and p-type layers differ by more than that among themselves. Within one study, the difference between two contacts was 1.00 eV off, which is worse than the 0.42 eV of predicting none. AlGaN₂, BN, most compounds and interface energies are unchecked. That comparison came before the search was made to favour stoichiometric faces, and a rerun of most of its cases was still worse than predicting none. The calculated gaps of GaN and AlN are 3.15 and 5.61 eV, against a measured 3.43 (Liu et al., MRS Proceedings) and 6.02 (Physical Review B 82, 075208, 2010). So these values are this method's, and aren't known to be a real contact's.", "properties": {}}, "notes": ["with one cell, the barrier is that of the arrangement found, and another search could give a different one", "this face is nonpolar, but the ordered crystal's two sides differ, so the barrier is one side's, and is rough, as the potential's slope in the semiconductor's middle is followed in a straight line to the face", "every interface is clean and at 0 K; the search lets the outer 3 to 4 Å of each crystal mix, which for a reactive metal can take up most or all of the contact, as that may be only 11 Å thick", "the search is short and can miss the lowest arrangement, and the barriers have no image lowering or band bending", "the k-mesh is shifted to leave out the zone's centre, so states at a band's very edge aren't sampled; a negative barrier means that the Fermi level lies in the band, and its size is rough", "VASP supplied the band edges' small steps from the k-mesh to the true extrema, and the spin–orbit shift", "the two mixed elements' chemical potentials differ as the energies of formation of AlN and GaN do, or as nearly as the contact allows", "in choosing the cells, any more or less N than a stoichiometric face has was priced at whichever end of the semiconductor's range of chemical potentials favours it least", "AlGaN₂ is an ordered crystal, which stands for the alloy with equal parts"], "electron_barrier_eV": 1.92, "hole_barrier_eV": 2.26, "hse06_band_gap_eV": 4.18, "interface_energy_J_per_m2": 1.13, "interface_energy_with_no_reservoir_J_per_m2": 1.59, "values_are": "means over the cells", "cells_without_a_result": 0, "barrier_standard_error_eV": 0.27, "barrier_standard_error_is": "from the 0.27 eV by which such a contact's cells usually scatter", "chemical_potentials_against_the_elements_eV": {"Al": -2.6, "Ga": -0.65, "N": -0.65, "Zr": -0.61, "Ru": -0.3}, "cells": [{"contact_face": "(0001)", "contact_strains_percent": [6.0, -0.8], "area_angstrom2": 48.1, "formula": "Al24Ga26N51Ru33Zr20", "electron_barrier_eV": 1.92, "hole_barrier_eV": 2.26, "interface_energy_J_per_m2": 1.13, "rough_electron_barrier_at_the_opposite_face_eV": 2.23, "k_mesh": [6, 4, 1], "largest_force_eV_per_angstrom": 0.07, "relaxation_settled": true, "thickest_mixed_layer_angstrom": 0.4, "contact_atoms": 53, "contact_atoms_over_3.6_angstrom_from_the_semiconductors": 39, "structure_from_the_learned_potential": {"lattice_angstrom": [[0.0, 5.098, 0.0], [-9.436, 0.0, 0.0], [3.418, 1.457, 42.131]], "species": ["Ru", "Ru", "Ru", "Ru", "Ru", "Ru", "Zr", "Zr", "Ga", "Zr", "Ru", "Zr", "N", "N", "N", "Ga", "Ga", "Al", "N", "Al", "Al", "N", "N", "N", "N", "N", "Ga", "Ga", "Ga", "Al", "N", "Al", "N", "Al", "N", "Ga", "N", "Ga", "N", "Ga", "N", "Al", "N", "Al", "N", "Al", "N", "Ga", "N", "Ga", "N", "Ga", "N", "Al", "N", "Al", "N", "Al", "N", "Ga", "N", "Ga", "N", "Ga", "N", "Al", "N", "Al", "N", "Al", "N", "Ga", "N", "Ga", "N", "Ga", "N", "Al", "N", "Al", "N", "Al", "N", "Ga", "N", "Ga", "N", "Ga", "N", "Al", "Al", "Al", "N", "N", "N", "N", "N", "Ga", "Ga", "N", "Ga", "Al", "N", "Al", "N", "Al", "N", "N", "N", "Ga", "N", "Ga", "Zr", "Zr", "Ru", "Ru", "Zr", "Zr", "Ru", "Ru", "Ru", "Ru", "Ru", "Ru", "Zr", "Zr", "Ru", "Ru", "Zr", "Zr", "Ru", "Ru", "Ru", "Ru", "Ru", "Ru", "Zr", "Zr", "Ru", "Ru", "Zr", "Zr", "Ru", "Ru", "Ru", "Ru", "Ru", "Ru", "Zr", "Zr", "Ru", "Ru", "Zr", "Zr"], "cartesian_positions_angstrom": [[-2.571, 0.206, -14.099], [-2.559, 2.752, -14.094], [-7.197, 0.207, -14.014], [-7.257, 2.689, -13.924], [-4.904, 1.498, -13.981], [-0.17, 4.054, -13.899], [-4.913, 4.083, -12.674], [-0.03, 1.359, -12.242], [-8.026, 3.925, -11.802], [-1.877, 4.09, -11.844], [-3.263, 1.491, -11.78], [-6.34, 1.355, -11.389], [-8.061, 0.466, -10.661], [-4.726, 5.162, -10.629], [-1.624, 0.512, -10.441], [-4.338, 3.095, -10.282], [-1.249, 2.327, -10.097], [-7.923, 5.07, -8.756], [-7.859, 3.224, -8.676], [-4.737, 5.122, -8.619], [-1.586, 5.057, -8.584], [-1.572, 3.186, -8.481], [-4.685, 3.245, -8.473], [-6.323, 0.606, -7.817], [-0.012, 0.582, -7.753], [-3.164, 0.573, -7.729], [-6.36, 2.567, -7.759], [-9.321, 2.553, -7.68], [-3.141, 2.506, -7.613], [-6.302, 0.01, -5.935], [-6.29, 3.208, -5.919], [-3.15, 0.004, -5.877], [-3.141, 3.219, -5.861], [-9.43, 0.009, -5.908], [-9.433, 3.214, -5.885], [-7.864, 2.55, -4.994], [-7.864, 0.584, -4.994], [-4.718, 2.55, -4.994], [-4.718, 0.584, -4.994], [-1.573, 2.55, -4.994], [-1.573, 0.584, -4.994], [-4.718, 0.012, -3.178], [-4.718, 3.217, -3.178], [-1.573, 0.012, -3.178], [-1.573, 3.217, -3.178], [-7.864, 0.012, -3.178], [-7.864, 3.217, -3.178], [-6.291, 2.55, -2.27], [-6.291, 0.584, -2.27], [-3.145, 2.55, -2.27], [-3.145, 0.584, -2.27], [-9.436, 2.55, -2.27], [-9.436, 0.584, -2.27], [-3.145, 0.012, -0.454], [-3.145, 3.217, -0.454], [-9.436, 0.012, -0.454], [-9.436, 3.217, -0.454], [-6.291, 0.012, -0.454], [-6.291, 3.217, -0.454], [-4.718, 2.55, 0.454], [-4.718, 0.584, 0.454], [-1.573, 2.55, 0.454], [-1.573, 0.584, 0.454], [-7.864, 2.55, 0.454], [-7.864, 0.584, 0.454], [-1.573, 0.012, 2.27], [-1.573, 3.217, 2.27], [-7.864, 0.012, 2.27], [-7.864, 3.217, 2.27], [-4.718, 0.012, 2.27], [-4.718, 3.217, 2.27], [-3.145, 2.55, 3.178], [-3.145, 0.584, 3.178], [-9.436, 2.55, 3.178], [-9.436, 0.584, 3.178], [-6.291, 2.55, 3.178], [-6.291, 0.584, 3.178], [-9.436, 0.012, 4.994], [-9.436, 3.217, 4.994], [-6.291, 0.012, 4.994], [-6.291, 3.217, 4.994], [-3.145, 0.012, 4.994], [-3.145, 3.217, 4.994], [-1.573, 2.551, 5.888], [-1.571, 0.588, 5.899], [-7.859, 2.552, 5.893], [-7.858, 0.588, 5.903], [-4.724, 2.556, 5.905], [-4.725, 0.588, 5.91], [-7.849, 5.11, 7.703], [-1.562, 5.112, 7.7], [-4.734, 5.112, 7.712], [-1.577, 3.218, 7.713], [-7.845, 3.218, 7.719], [-4.74, 3.215, 7.753], [-3.157, 0.59, 8.584], [-9.409, 0.592, 8.594], [-9.429, 2.546, 8.588], [-3.143, 2.546, 8.604], [-6.296, 0.588, 8.671], [-6.312, 2.554, 8.67], [-3.141, 5.138, 10.373], [-9.422, 3.247, 10.376], [-9.388, 5.126, 10.394], [-3.131, 3.228, 10.446], [-6.319, 5.143, 10.487], [-6.38, 3.231, 10.555], [-1.558, 0.646, 11.127], [-4.699, 0.565, 11.332], [-1.504, 2.645, 11.411], [-7.855, 0.604, 11.429], [-8.007, 2.625, 11.552], [-4.712, 2.712, 11.669], [-1.612, 0.349, 13.172], [-4.365, 0.295, 13.394], [-0.16, 3.005, 13.574], [-7.842, 0.377, 13.58], [-3.127, 2.906, 14.34], [-5.512, 1.642, 15.408], [-5.502, 4.163, 15.427], [-7.781, 2.933, 15.473], [-0.733, 1.619, 15.637], [-3.097, 0.367, 15.754], [-0.752, 4.257, 15.737], [-3.109, 2.92, 17.264], [-7.766, 0.386, 16.926], [-4.805, 0.374, 17.662], [-9.252, 2.922, 17.703], [-6.252, 2.924, 18.152], [-1.449, 0.376, 18.253], [-1.559, 2.922, 19.774], [-6.282, 0.373, 19.79], [-3.854, 4.163, 19.773], [-8.538, 1.587, 19.777], [-3.861, 1.687, 19.769], [-8.543, 4.249, 19.761], [-6.213, 2.928, 21.295], [-1.529, 0.376, 21.301], [-4.69, 0.381, 21.88], [-9.348, 2.928, 21.84], [-3.102, 2.926, 22.433], [-7.823, 0.384, 22.405], [-5.486, 1.702, 23.98], [-0.768, 4.261, 23.9], [-7.773, 2.926, 23.944], [-3.077, 0.373, 23.969], [-5.506, 4.142, 23.957], [-0.791, 1.604, 23.906], [-3.149, 2.939, 25.564], [-7.748, 0.402, 25.502], [-4.644, 0.369, 26.08], [-9.422, 2.947, 25.972], [-6.245, 2.95, 26.711], [-1.464, 0.375, 26.466]]}, "structure_relaxed_in_r2scan": {"lattice_angstrom": [[0.0, 5.098, 0.0], [-9.436, 0.0, 0.0], [3.468, 1.437, 42.159]], "species": ["Ru", "Ru", "Ru", "Ru", "Ru", "Ru", "Zr", "Zr", "Ga", "Zr", "Ru", "Zr", "N", "N", "N", "Ga", "Ga", "Al", "N", "Al", "Al", "N", "N", "N", "N", "N", "Ga", "Ga", "Ga", "Al", "N", "Al", "N", "Al", "N", "Ga", "N", "Ga", "N", "Ga", "N", "Al", "N", "Al", "N", "Al", "N", "Ga", "N", "Ga", "N", "Ga", "N", "Al", "N", "Al", "N", "Al", "N", "Ga", "N", "Ga", "N", "Ga", "N", "Al", "N", "Al", "N", "Al", "N", "Ga", "N", "Ga", "N", "Ga", "N", "Al", "N", "Al", "N", "Al", "N", "Ga", "N", "Ga", "N", "Ga", "N", "Al", "Al", "Al", "N", "N", "N", "N", "N", "Ga", "Ga", "N", "Ga", "Al", "N", "Al", "N", "Al", "N", "N", "N", "Ga", "N", "Ga", "Zr", "Zr", "Ru", "Ru", "Zr", "Zr", "Ru", "Ru", "Ru", "Ru", "Ru", "Ru", "Zr", "Zr", "Ru", "Ru", "Zr", "Zr", "Ru", "Ru", "Ru", "Ru", "Ru", "Ru", "Zr", "Zr", "Ru", "Ru", "Zr", "Zr", "Ru", "Ru", "Ru", "Ru", "Ru", "Ru", "Zr", "Zr", "Ru", "Ru", "Zr", "Zr"], "cartesian_positions_angstrom": [[-2.619, 0.151, -14.173], [-2.562, 2.74, -14.156], [-7.202, 0.232, -13.996], [-7.242, 2.688, -14.011], [-4.872, 1.53, -13.984], [-0.145, 4.052, -13.88], [-4.974, 4.072, -12.687], [0.036, 1.354, -12.186], [-8.005, 3.909, -11.767], [-1.863, 4.139, -11.912], [-3.271, 1.503, -11.831], [-6.306, 1.346, -11.412], [-8.017, 0.479, -10.633], [-4.763, 5.15, -10.636], [-1.602, 0.52, -10.442], [-4.335, 3.115, -10.302], [-1.322, 2.364, -10.118], [-7.914, 5.078, -8.745], [-7.862, 3.237, -8.651], [-4.743, 5.125, -8.62], [-1.581, 5.067, -8.598], [-1.573, 3.195, -8.466], [-4.682, 3.242, -8.48], [-6.32, 0.61, -7.794], [-0.009, 0.587, -7.741], [-3.163, 0.577, -7.723], [-6.358, 2.574, -7.759], [-9.326, 2.551, -7.692], [-3.142, 2.512, -7.615], [-6.302, 0.01, -5.937], [-6.287, 3.21, -5.907], [-3.15, 0.003, -5.886], [-3.144, 3.218, -5.851], [-9.43, 0.007, -5.915], [-9.434, 3.212, -5.877], [-7.864, 2.55, -4.994], [-7.864, 0.584, -4.994], [-4.718, 2.55, -4.994], [-4.718, 0.584, -4.994], [-1.573, 2.55, -4.994], [-1.573, 0.584, -4.994], [-4.718, 0.012, -3.178], [-4.718, 3.217, -3.178], [-1.573, 0.012, -3.178], [-1.573, 3.217, -3.178], [-7.864, 0.012, -3.178], [-7.864, 3.217, -3.178], [-6.291, 2.55, -2.27], [-6.291, 0.584, -2.27], [-3.145, 2.55, -2.27], [-3.145, 0.584, -2.27], [-9.436, 2.55, -2.27], [-9.436, 0.584, -2.27], [-3.145, 0.012, -0.454], [-3.145, 3.217, -0.454], [-9.436, 0.012, -0.454], [-9.436, 3.217, -0.454], [-6.291, 0.012, -0.454], [-6.291, 3.217, -0.454], [-4.718, 2.55, 0.454], [-4.718, 0.584, 0.454], [-1.573, 2.55, 0.454], [-1.573, 0.584, 0.454], [-7.864, 2.55, 0.454], [-7.864, 0.584, 0.454], [-1.573, 0.012, 2.27], [-1.573, 3.217, 2.27], [-7.864, 0.012, 2.27], [-7.864, 3.217, 2.27], [-4.718, 0.012, 2.27], [-4.718, 3.217, 2.27], [-3.145, 2.55, 3.178], [-3.145, 0.584, 3.178], [-9.436, 2.55, 3.178], [-9.436, 0.584, 3.178], [-6.291, 2.55, 3.178], [-6.291, 0.584, 3.178], [-9.436, 0.012, 4.994], [-9.436, 3.217, 4.994], [-6.291, 0.012, 4.994], [-6.291, 3.217, 4.994], [-3.145, 0.012, 4.994], [-3.145, 3.217, 4.994], [-1.574, 2.548, 5.889], [-1.572, 0.59, 5.89], [-7.859, 2.55, 5.899], [-7.859, 0.588, 5.896], [-4.726, 2.555, 5.915], [-4.726, 0.589, 5.905], [-7.858, 5.109, 7.707], [-1.569, 5.11, 7.7], [-4.743, 5.112, 7.719], [-1.587, 3.217, 7.696], [-7.852, 3.217, 7.712], [-4.753, 3.215, 7.752], [-3.16, 0.593, 8.571], [-9.421, 0.595, 8.582], [-9.441, 2.547, 8.591], [-3.148, 2.546, 8.604], [-6.308, 0.59, 8.662], [-6.327, 2.555, 8.69], [-3.148, 5.142, 10.371], [-9.445, 3.248, 10.349], [-9.401, 5.126, 10.396], [-3.14, 3.235, 10.421], [-6.332, 5.142, 10.49], [-6.402, 3.231, 10.56], [-1.566, 0.65, 11.138], [-4.707, 0.595, 11.307], [-1.509, 2.674, 11.454], [-7.87, 0.602, 11.426], [-8.064, 2.643, 11.587], [-4.708, 2.714, 11.635], [-1.632, 0.356, 13.172], [-4.339, 0.276, 13.387], [-0.13, 2.966, 13.662], [-7.88, 0.366, 13.561], [-3.159, 2.919, 14.35], [-5.491, 1.632, 15.392], [-5.479, 4.139, 15.45], [-7.733, 2.905, 15.483], [-0.767, 1.611, 15.74], [-3.036, 0.37, 15.744], [-0.748, 4.27, 15.761], [-3.038, 2.928, 17.303], [-7.7, 0.379, 16.916], [-4.678, 0.388, 17.674], [-9.206, 2.925, 17.699], [-6.174, 2.931, 18.144], [-1.334, 0.381, 18.321], [-1.506, 2.935, 19.798], [-6.222, 0.381, 19.76], [-3.775, 4.179, 19.799], [-8.455, 1.613, 19.774], [-3.777, 1.693, 19.793], [-8.456, 4.255, 19.781], [-6.177, 2.936, 21.306], [-1.493, 0.382, 21.361], [-4.673, 0.394, 21.888], [-9.306, 2.929, 21.847], [-3.112, 2.927, 22.462], [-7.797, 0.384, 22.386], [-5.492, 1.699, 23.984], [-0.786, 4.262, 23.916], [-7.751, 2.929, 23.969], [-3.069, 0.379, 23.996], [-5.482, 4.162, 23.983], [-0.791, 1.625, 23.916], [-3.148, 2.958, 25.585], [-7.726, 0.371, 25.476], [-4.644, 0.375, 26.107], [-9.401, 2.94, 25.963], [-6.224, 2.912, 26.722], [-1.439, 0.389, 26.48]]}}], "notes_on_the_results": {"notes": ["the search could add or remove atoms at the chemical potentials given, as if from a reservoir, and the interface energy includes what that gained; had the two crystals been their only source, with pure elements left over or the alloy's proportions shifted, the same cells would give 1.59 J/m², or less if those elements reacted in turn"]}, "run_times": ["structure search with the learned potential PET-MAD (154 atoms): 940 s on 16 vCPUs (AMD EPYC).", "r²SCAN relaxation in our DFT code (154 atoms): 335 s on 16 vCPUs (AMD EPYC).", "r²SCAN single point in our DFT code (154 atoms): 1,290 s on 16 vCPUs (AMD EPYC)."]}